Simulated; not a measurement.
{"formula": "ZrMn2Al5", "space_group": "I4/mmm", "property": "electric field gradients and quadrupole couplings", "method": {"name": "r²SCAN", "program": "dft", "known_error": "In our tests on 74 crystals, none a known magnet or with a U, 83 quadrupole couplings lay typically 10% from the measured ones, but small ones can be far off, and in four salts with nearly degenerate d orbitals Fe's Mössbauer splittings were mostly 1.6 to 3 times too large."}, "notes": ["The gradients are for atoms at rest. Vzz is the tensor's principal value of largest size. A coupling is the size of eQVzz/h, for the isotope's tabulated quadrupole moment Q (Stone, IAEA, INDC(NDS)-0833, 2021). A site's number counts its element's sites in the structure's order.", "The gradients are those of the magnetic state, whose order, uneven filling of the orbitals or slight distortion can give a site a gradient or an asymmetry that the structure's symmetry forbids. Where it makes a site's atoms differ, the largest is given. An NQR line leaves out the hyperfine field of that order, which would split it.", "The remaining notes are on the crystal's structure and ground state.", "r²SCAN can give a metal moments that are too large, or that the real one lacks, and can choose the wrong order."], "caution": "Some of these results are doubtful; see the notes after them.", "values": {"sites": {"Zr": {"Vzz_1e21_V_per_m2": 0.26, "asymmetry": 0.0, "isotope": "91Zr", "quadrupole_coupling_size_MHz": 1.09, "highest_NQR_line_MHz": 0.328}, "Mn": {"Vzz_1e21_V_per_m2": 2.79, "asymmetry": 0.0, "isotope": "55Mn", "quadrupole_coupling_size_MHz": 22.3, "highest_NQR_line_MHz": 6.68}, "Al1": {"Vzz_1e21_V_per_m2": 2.97, "asymmetry": 0.0, "Vzz_axis": "along c", "isotope": "27Al", "quadrupole_coupling_size_MHz": 10.5, "highest_NQR_line_MHz": 3.16}, "Al2": {"Vzz_1e21_V_per_m2": 1.69, "asymmetry": 0.08, "Vzz_axis": "at right angles to c", "isotope": "27Al", "quadrupole_coupling_size_MHz": 5.99, "highest_NQR_line_MHz": 1.79}}}, "structure": {"cell": {"a": 3.973, "c": 15.551}, "sites": [["Zr", "2a", 0, 0, 0], ["Mn", "4e", 0, 0, 0.2428], ["Al", "2b", 0, 0, 0.5], ["Al", "8g", 0, 0.5, 0.1385]], "relaxed_in": "r²SCAN", "starting_structure": "a calculated one from the Open Quantum Materials Database"}, "ground_state": {"method": "r²SCAN", "program": "dft", "energy_above_hull_meV_per_atom": 0, "magnetic_order": "ferromagnetic"}, "notes_on_the_results": {"notes": ["By Löwdin's projections, Al1's p orbital along the axis of Vzz holds 0.60 electrons, and the two across it 0.76 each on average; Al2's p orbital along the axis of Vzz holds 0.72 electrons, and the two across it 0.83 each on average. These counts move charge from anions to cations, so they compare only between sites with like neighbours, and to about 0.03 electron. In our tests an imbalance of under 0.2 electron followed the gradient poorly.", "At Zr and Mn, a coarser mesh of k-points may change the gradient by up to a quarter, or by 0.04 × 10²¹ V/m² where it is small."]}, "run_times": {"this_property": ["r²SCAN single point with electric field gradients, 2 runs (8 atoms, spin-polarised): 29 s (1,600 k-points) and 42 s (3,087 k-points) on 16 vCPUs (AMD EPYC).", "r²SCAN single point (8 atoms, 784 k-points, spin-polarised): 38 s on 4 vCPUs (AMD EPYC).", "Together these used 21 vCPU-minutes."]}}